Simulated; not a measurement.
{"formula": "Y2Ge2O7", "space_group": "Fd-3m", "property": "point defect", "of": {"defect": "O vacancy", "site": ["O", "48f", 0.4236, 0.125, 0.125]}, "method": {"name": "DD-RSH-CAM supercell at one k-point, with the atoms held where r²SCAN left them after a search in PBEsol, and corrected for its size", "program": "VASP 6.6.1, with our DFT code for the band gap and the permittivities, and pydefect 0.10.1 for the correction", "known_error": "Seven anion vacancies' levels were 0.2 eV from measured ones on average."}, "notes": ["In our tests on nine oxides of Zn, Cd or main-group metals, DD-RSH-CAM's gap was always wider than the measured one, by 0.7 eV on average. So this gap may be too wide, and levels may lie nearer one edge or both than is given.", "The remaining notes are on the crystal's structure and ground state.", "The gap in r²SCAN is typically 20 to 30% too narrow, by our tests."], "caution": "Some of these results are doubtful; see the notes after them.", "values": {"host_band_gap_eV": 6.55, "stable_charges": [2, 0, -2], "further_charges_may_be_stable": true, "transition_levels": [{"charges": "+2/0", "above_valence_band_eV": 4.59, "below_conduction_band_eV": 1.97}, {"charges": "0/-2", "above_valence_band_eV": 5.92, "below_conduction_band_eV": 0.64}]}, "structure": {"origin_choice": 2, "cell": {"a": 9.915}, "sites": [["Y", "16c", 0, 0, 0], ["Ge", "16d", 0.5, 0.5, 0.5], ["O", "8a", 0.125, 0.125, 0.125], ["O", "48f", 0.4236, 0.125, 0.125]], "relaxed_in": "r²SCAN", "starting_structure": "a calculated one from the Materials Project"}, "ground_state": {"method": "r²SCAN", "program": "our DFT code", "energy_above_hull_meV_per_atom": 0, "magnetic_order": "none"}, "notes_on_the_results": {"notes": ["Charges from +2 to −2 were calculated, in a supercell of 88 atoms whose images lie 9.9 Å apart. There, at one mean-value k-point, away from Γ, VASP relaxed 13 defect structures with PBEsol, and then, with r²SCAN, the best at each charge that the defect held. A relaxation stops, often at its first step in the second functional, once it is predicted to gain under 4 meV more in the first or 8 meV in the second, and that gain is counted. One that runs out of steps may have up to 50 meV left. The size correction (after Kumagai and Oba) uses a static permittivity of 16.7. Of two sites it is on the one that is lowest at a charge of +2, by 2.71 eV in PBEsol. Its other charges were started only there, and on another site its levels may differ.", "VASP then ran DD-RSH-CAM on five of the defect's structures and on the perfect cell, with the atoms held. Those are the states that were stable in r²SCAN or might become so, and the hybrid hasn't tested any other charge. The valence-band top is the perfect cell's highest level, moved by r²SCAN's step from its k-point to the true top, and the gap of 6.6 eV is DD-RSH-CAM's by our DFT code. DD-RSH-CAM's share of exact exchange falls from 100% at short range to 24% at long range, which is the inverse of the crystal's electronic permittivity, and is half way between at 0.3 Å.", "As the Fermi level rises through the gap, the defect's charge goes from +2 to 0, then −2. (+2/0) lies 4.59 eV above the valence-band top and 1.97 eV below the conduction-band bottom. It takes more than one electron at once, but there the charge +1 lies 0.07 eV higher, so near that a negative U isn't shown. (0/−2) lies 5.92 eV above the valence-band top and 0.64 eV below the conduction-band bottom. It takes more than one electron at once, but there the charge −1 lies 0.01 eV higher, so near that a negative U isn't shown.", "Counting from the valence-band top, the study from r²SCAN's energies, in HSE06's gap of 5.2 eV, has (+2/0) at 3.42 eV; (0/−1) at 5.02 eV; (−1/−2) at 5.15 eV. That puts (+2/0) 1.77 eV, (0/−1) 0.17 eV and (−1/−2) 0.04 eV below HSE06's conduction-band bottom.", "At a charge of +2, its 2 nearest Ge (at first 1.91 Å away) move about 0.2 Å outwards. At a charge of 0, its 2 nearest Ge (at first 1.91 Å away) move about 0.15 Å inwards. At a charge of −2, its 2 nearest Ge (at first 1.91 Å away) move about 0.2 Å inwards.", "At a charge of +2, DD-RSH-CAM leaves a force of 0.7 eV/Å, net of any in the perfect cell, on an atom, so that state might gain up to some tenths of an eV by relaxing."]}, "run_times": {"this_property": ["Our DFT code, r²SCAN DFPT permittivity and Born charges with their ground state (22 atoms, 4×4×4 k-mesh, further k-points of its own for the field's response): 17 s on 4 vCPUs (AMD EPYC 9R45).", "Our DFT code, RPA@r²SCAN dielectric matrix at one q-point with its ground state (22 atoms, 4 k-points, 1,017 empty bands, 150 eV screening cutoff): 25 s on 16 vCPUs (AMD EPYC).", "Our DFT code, DD-RSH-CAM single point (22 atoms, 3×3×3 k-mesh): 22 s on 16 vCPUs (Intel Xeon 6975P-C).", "Our DFT code, DD-RSH-CAM's screened stand-in single point with band energies, 2 runs (22 atoms, 3×3×3 k-mesh, bands at 1 k-point): 22 to 39 s each on 16 vCPUs.", "Our DFT code, r²SCAN single point (22 atoms, 4×4×4 k-mesh): 6 s on 4 vCPUs (Intel Xeon 6975P-C).", "Our DFT code, HSE06 single point with band energies, 2 runs (22 atoms, 3×3×3 k-mesh, bands at 1 k-point): 18 to 24 s each on 16 vCPUs (AMD EPYC).", "Our DFT code, r²SCAN single point with band energies (22 atoms, 4×4×4 k-mesh, bands at 4 k-points): 7 s on 4 vCPUs (Intel Xeon 6975P-C).", "Our DFT code, r²SCAN DFPT Γ-point phonons, permittivity and Born charges with their ground state (22 atoms, 4×4×4 k-mesh, further k-points of its own for the field's response): 7.3 min on 4 vCPUs (AMD EPYC 7R43).", "pydefect, finite-size charge corrections, 18 runs: 2 to 3 s each on 4 vCPUs (AMD EPYC), summing to 44 s.", "Its runs, timed or not, include those on the perfect crystal, and the semilocal search for the defect's structures."]}}